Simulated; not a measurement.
{"formula": "CoAuS2", "space_group": "P6_3/mmc", "property": "lattice thermal conductivity", "of": {"temperature_K": 600}, "method": {"name": "the phonons' Boltzmann equation with three-phonon, four-phonon and isotope scattering, and wave-like tunnelling between branches, on forces from r²SCAN", "program": "The DFT code, phono3py 4.13 and FourPhonon 1.3, with our own scripts for the force constants", "known_error": "In our test of r²SCAN near 300 K on 7 crystals with such strongly damped phonons, it was typically a factor of 1.4 from the measured value, and mostly too low."}, "notes": ["The conductivity is a mean over directions, for the perfect lattice as it is at 0 K, whether or not that survives to this temperature.", "The force constants were fitted to the forces in 78 randomly displaced supercells, with Born charges found by perturbation theory with r²SCAN.", "The strongest bonds set the cubic forces' share, which says little of a loosely held atom.", "The carriers' medians are weighted by the heat that each mode carries, and that of the free path needn't be the product of the other two. These medians follow whichever modes still carry the heat, so more scattering can raise them.", "Branches are counted from the lowest at each wavevector.", "The phonons' mesh has 1,445 wavevectors, and a listed mode's share of the heat is that of all its equivalent wavevectors together. The modes nearest Γ also stand for the longer waves that the mesh misses, so their shares, and those of the lowest frequencies, depend on the mesh. The four-phonon rates are sampled at random, so the lifetime and share of a mode that is scattered mostly that way can be far off.", "Tunnelling between branches is in the conductivity, and is left out of the shares of the heat and of the medians.", "The grains' walls are taken to scatter every phonon. The values by axis within one grain include tunnelling.", "The crystal is taken as perfectly ordered, and any mixing of its elements on one kind of site, as in a solid solution, would usually lower the conductivity, and greatly if their masses differ widely.", "Wavevectors q are in the reciprocal axes of the conventional cell.", "The values leave out spin–orbit coupling.", "The remaining notes are on the crystal's structure and ground state.", "With spin–orbit coupling a gap in r²SCAN is usually too narrow, so it needn't be nearer the real one than the gap without."], "caution": "Some of these results are doubtful; see the notes after them.", "values": {"conductivity_W_per_m_K": 16, "conductivity_by_axis_W_per_m_K": {"a": 16, "b": 16, "c": 14}, "isotopically_pure_conductivity_W_per_m_K": 16, "conductivity_in_100_nm_grains_W_per_m_K": 9.6, "conductivity_by_axis_within_one_100_nm_grain_W_per_m_K": {"a": 11, "b": 11, "c": 6.8}, "frequency_below_which_heat_is_carried_in_100_nm_grains_cm-1": {"50%": 144, "90%": 251}, "percent_of_heat_by_the_lowest_three_branches_in_100_nm_grains": 9, "lattice_thermal_diffusivity_mm2_per_s": 6.6, "isochoric_heat_capacity_MJ_per_m3_K": 2.37, "heat_carriers": {"median_free_path_nm": 35, "median_speed_km_per_s": 3.3, "median_lifetime_ps": 9.7, "percent_of_heat_capacity_that_carries_half_the_heat": 2.7}, "frequency_below_which_heat_is_carried_cm-1": {"50%": 103, "90%": 233}, "percent_of_heat_by_frequency_cm-1": {"0 to 50": 29, "50 to 100": 21, "100 to 150": 18, "150 to 200": 15, "200 to 250": 11, "250 to 300": 3, "over 300": 3}, "percent_of_heat_by_branch": {"1": 12, "2": 8, "3": 8, "4": 1, "5": 12, "6": 5, "7 to 24": 54}, "modes_that_carry_the_most_heat": [{"branch": 3, "at": "q = (1/17, 0, 1/5)", "equivalent_wavevectors": 12, "frequency_cm-1": 39, "speed_km_per_s": 5.3, "lifetime_ps": 61, "percent_of_heat": 4.4}, {"branch": 1, "at": "q = (1/17, 0, 0)", "equivalent_wavevectors": 6, "frequency_cm-1": 13, "speed_km_per_s": 1.9, "lifetime_ps": 640, "percent_of_heat": 4.0}, {"branch": 1, "at": "q = (1/17, 0, 1/5)", "equivalent_wavevectors": 12, "frequency_cm-1": 20, "speed_km_per_s": 2.4, "lifetime_ps": 200, "percent_of_heat": 2.9}, {"branch": 2, "at": "q = (1/17, 0, 0)", "equivalent_wavevectors": 6, "frequency_cm-1": 18, "speed_km_per_s": 2.4, "lifetime_ps": 220, "percent_of_heat": 2.1}, {"branch": 5, "at": "q = (1/17, 0, 2/5)", "equivalent_wavevectors": 12, "frequency_cm-1": 66, "speed_km_per_s": 5.7, "lifetime_ps": 28, "percent_of_heat": 1.8}, {"branch": 2, "at": "q = (1/17, 0, 1/5)", "equivalent_wavevectors": 12, "frequency_cm-1": 26, "speed_km_per_s": 2.7, "lifetime_ps": 93, "percent_of_heat": 1.8}, {"branch": 3, "at": "q = (1/17, 0, 0)", "equivalent_wavevectors": 6, "frequency_cm-1": 29, "speed_km_per_s": 3.4, "lifetime_ps": 87, "percent_of_heat": 1.6}, {"branch": 5, "at": "q = (2/17, 1/17, 2/5)", "equivalent_wavevectors": 24, "frequency_cm-1": 74, "speed_km_per_s": 4.3, "lifetime_ps": 24, "percent_of_heat": 1.6}], "heat_capacity_weighted_anharmonic_linewidth_percent_of_frequency": 5.5, "that_linewidth_without_four_phonon_scattering_percent": 0.7, "cubic_forces_at_classical_thermal_displacements_percent_of_harmonic": 21, "four_phonon_percent_of_heat_carrying_phonons_scattering": 19, "tunnelling_percent_of_conductivity": 1}, "structure": {"cell": {"a": 3.356, "c": 13.816}, "sites": [["Co", "2a", 0, 0, 0], ["Au", "2c", "1/3", "2/3", 0.25], ["S", "4f", "1/3", "2/3", 0.0825]], "relaxed_in": "r²SCAN", "starting_structure": "a calculated one from the Alexandria database"}, "ground_state": {"method": "r²SCAN", "program": "dft", "energy_above_hull_meV_per_atom": 0, "magnetic_order": "none"}, "notes_on_the_results": {"notes": ["The conductivity would be 50% higher without four-phonon scattering, and 2% lower in the relaxation-time approximation. The rise without four-phonon scattering is more than those collisions' share suggests, partly since it rests on modes with little other scattering, which are sampled coarsely.", "Our own correction for the longest sound waves, which phono3py's mesh samples poorly, gives 8% of the conductivity.", "By the fitted force constants, the lowest optical mode at Γ is 45 cm⁻¹, moving the atoms mostly perpendicular to c, with 51% of its kinetic energy on Co and 49% on S; and the lowest mode of the waves that double the cell, at A, is 23 cm⁻¹, moving the atoms mostly perpendicular to c, with 52% of its kinetic energy on Au, 24% on S and 23% on Co. Under 40 cm⁻¹ the fit can be off by tens of cm⁻¹, and can hide a weak instability. A mode can be low because its atoms are heavy, so these shares needn't show which atom is held most loosely.", "At 600 K its phonons are strongly damped. Heat then also shifts their frequencies, which is left out, and can change the value by a third or more.", "A separate calculation of its harmonic spectrum, by frozen waves, found no imaginary mode at its own wavevectors.", "The remaining notes are on the crystal's structure and ground state.", "At its size, the gap in r²SCAN is typically 20 to 40% too narrow, by our tests, and can be under half the real one."]}, "run_times": {"this_property": ["Drawing of randomly displaced supercells: 1 s on 4 vCPUs (AMD EPYC).", "r²SCAN single point, 62 runs: from 9 s (40 atoms, 12 k-points) to 24 s (40 atoms, 24 k-points) on 16 vCPUs, summing to 14 min.", "r²SCAN single point, 20 runs: from 14 s (24 atoms, 18 k-points) to 27 s (32 atoms, 15 k-points) on 4 vCPUs, summing to 6.7 min.", "r²SCAN DFPT permittivity and Born charges with their ground state (8 atoms, 243 k-points, further k-points of its own for the field's response): 17 s on 16 vCPUs (AMD EPYC).", "phono3py and FourPhonon, phonon Boltzmann transport with three-phonon scattering and randomly sampled four-phonon processes, after a fit of force constants to given forces (8 atoms, 1,445 three-phonon q-points): 4.2 min on 16 vCPUs (AMD EPYC).", "Together these used 5.4 vCPU-hours."]}}